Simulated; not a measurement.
{"formula": "K4Hf5O12", "space_group": "P-3m1", "property": "electric field gradients and quadrupole couplings", "method": {"name": "r²SCAN", "program": "dft", "known_error": "In our tests on 74 crystals, 83 quadrupole couplings of various elements lay typically 10% from the measured ones, and within 25% four times in five, though small ones can be far off."}, "notes": ["The gradients are for atoms at rest. Vzz is the tensor's principal value of largest size. A coupling is the size of eQVzz/h, for the isotope's tabulated quadrupole moment Q (Stone, IAEA, INDC(NDS)-0833, 2021). A site's number counts its element's sites in the structure's order.", "Spin–orbit coupling is left out, which can move the gradients at and beside Hf. In our tests it moved some heavy elements' by next to nothing, and Bi's in Bi₂Se₃ by over half.", "The remaining notes are on the crystal's structure and ground state.", "The gap in r²SCAN is typically 20 to 30% too narrow, by our tests."], "caution": "Some of these results are doubtful; see the notes after them.", "values": {"sites": {"K1": {"Vzz_1e21_V_per_m2": 1.55, "asymmetry": 0.0, "Vzz_axis": "along c", "isotope": "39K", "quadrupole_coupling_size_MHz": 2.26, "highest_NQR_line_MHz": 1.13}, "K2": {"Vzz_1e21_V_per_m2": 2.1, "asymmetry": 0.0, "Vzz_axis": "along c", "isotope": "39K", "quadrupole_coupling_size_MHz": 3.06, "highest_NQR_line_MHz": 1.53}, "Hf1": {"Vzz_1e21_V_per_m2": -10.7, "asymmetry": 0.0, "isotope": "177Hf", "quadrupole_coupling_size_MHz": 874, "highest_NQR_line_MHz": 187}, "Hf2": {"Vzz_1e21_V_per_m2": -13.8, "asymmetry": 0.0, "isotope": "177Hf", "quadrupole_coupling_size_MHz": 1125, "highest_NQR_line_MHz": 241}, "Hf3": {"Vzz_1e21_V_per_m2": 1.1, "asymmetry": 0.0, "isotope": "177Hf", "quadrupole_coupling_size_MHz": 89.9, "highest_NQR_line_MHz": 19.3}, "O1": {"Vzz_1e21_V_per_m2": -0.85, "asymmetry": 0.91, "isotope": "17O", "quadrupole_coupling_size_MHz": 0.528, "highest_NQR_line_MHz": 0.142}, "O2": {"Vzz_1e21_V_per_m2": 1.06, "asymmetry": 0.29, "isotope": "17O", "quadrupole_coupling_size_MHz": 0.654, "highest_NQR_line_MHz": 0.193}}}, "structure": {"cell": {"a": 5.786, "c": 10.372}, "sites": [["K", "2c", 0, 0, 0.3221], ["K", "2d", "1/3", "2/3", 0.1126], ["Hf", "1a", 0, 0, 0], ["Hf", "2d", "1/3", "2/3", 0.4762], ["Hf", "2d", "1/3", "2/3", 0.7835], ["O", "6i", 0.1651, 0.8349, 0.8787], ["O", "6i", 0.4904, 0.5096, 0.6227]], "relaxed_in": "r²SCAN", "starting_structure": "a calculated one from the Materials Project"}, "ground_state": {"method": "r²SCAN", "program": "dft", "energy_above_hull_meV_per_atom": 0, "magnetic_order": "none"}, "notes_on_the_results": {"notes": ["Where the asymmetry is near 1, Vzz's sign and axis say little."]}, "run_times": {"this_property": ["r²SCAN single point with electric field gradients (21 atoms, 196 k-points): 37 s on 4 vCPUs (Intel Xeon)."]}}